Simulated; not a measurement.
{"formula": "Mg2FeAsO6", "space_group": "R3", "property": "phonon spectrum", "method": {"name": "harmonic phonons by finite displacements in r²SCAN+U", "program": "The DFT code for the forces and phonopy 4.13 for the interpolation, with our own scripts for the force constants and sums", "known_error": "In our tests of r²SCAN on magnetic insulators, mostly with a U, the highest optical frequency at Γ, without any longitudinal shift, was typically 1% from the measured one and at worst 35% (17 crystals), and the entropy, which lacks the spins' part, up to 22% too low (4)."}, "notes": ["The force constants are from frozen waves at 8 distinct wavevectors, on a superlattice that is at least 10 Å across.", "Its magnetic state has less symmetry than its space group, as has any distortion that comes with it, which can split modes, and where it makes two kinds of one named point, the softer is listed.", "The LO–TO splitting is from Born charges and ε∞ found by perturbation theory with PBEsol+U, on the crystal as relaxed in PBEsol+U, with a U of 3.5 eV on Fe, so the longitudinal modes and the highest frequency are less sure than the rest.", "The optical frequencies at Γ are without the shift of the longitudinal modes.", "The sums over the modes are given whether or not the crystal survives to each temperature, and leave out anharmonicity, thermal expansion and the spins' part.", "An instability between the calculated wavevectors could be missed, as could a weak one to a uniform strain.", "The Debye temperature is that of a Debye spectrum with the same mean frequency, and can lie far from the usual one, which rests on the sound waves.", "The dispersion's lines are in the reciprocal axes of the conventional cell, and run from Γ up to the wave that doubles the primitive cell. A point with * is interpolated, which is least sure for the lowest branches, and can make a real mode imaginary. At ζ = 0 the longitudinal modes have their shift for that direction. The moments make some equivalent directions unlike. Each line is only one of those, and its indices don't say which.", "Wavevectors q are in the reciprocal axes of the conventional cell.", "The remaining notes are on the crystal's structure and ground state.", "In our tests on oxides, the gap in r²SCAN with a U missed measured ones by 0.5 eV on average, and was about as often too wide as too narrow.", "r²SCAN+U can choose the wrong magnetic order, or give one to a crystal that really has none."], "values": {"has_imaginary_modes": false, "highest_frequency_cm-1": 743, "optical_frequencies_at_gamma_cm-1": [216, 253, 253, 285, 298, 298, 306, 325, 325, 353, 354, 386, 386, 428, 445, 446, 446, 464, 511, 511, 550, 561, 562, 610, 664, 664, 730], "highest_longitudinal_frequency_at_gamma_cm-1": 736, "frequencies_at_zone_boundary_cm-1": {"q = (0, 0, 3/2)": [139, 139, 184, 184, 204, 225, 276, 304, 304, 339, 345, 345, 383, 384, 398, 400, 400, 445, 454, 454, 483, 484, 547, 584, 592, 592, 641, 641, 729, 743], "q = (1/2, 0, 1/2)": [149, 158, 165, 174, 217, 226, 275, 285, 298, 325, 336, 350, 359, 370, 387, 402, 422, 434, 450, 456, 508, 516, 529, 537, 575, 611, 638, 657, 735, 740], "q = (0, 1/2, 1)": [151, 165, 181, 195, 201, 240, 250, 280, 284, 296, 321, 339, 366, 381, 397, 408, 425, 442, 448, 486, 501, 521, 541, 551, 595, 611, 633, 647, 716, 729]}, "dispersion_cm-1": {"(ζ, 0, 0)": {"ζ = 0": [0, 0, 0, 216, 253, 274, 285, 298, 299, 306, 325, 328, 353, 361, 386, 400, 428, 445, 446, 464, 484, 511, 550, 557, 561, 610, 638, 664, 730, 735], "ζ = 3/4*": [122, 143, 187, 200, 211, 227, 272, 290, 296, 320, 333, 343, 366, 381, 394, 402, 416, 425, 455, 483, 496, 509, 544, 550, 579, 608, 636, 649, 730, 734], "ζ = 3/2": [151, 165, 181, 195, 201, 240, 250, 280, 284, 296, 321, 339, 366, 381, 397, 408, 425, 442, 448, 486, 501, 521, 541, 551, 595, 611, 633, 647, 716, 729]}, "(ζ, ζ, 0)": {"ζ = 0": [0, 0, 0, 216, 253, 274, 285, 298, 299, 306, 325, 328, 353, 361, 386, 400, 428, 445, 446, 464, 484, 511, 550, 557, 561, 610, 638, 664, 730, 735], "ζ = 1/3*": [159, 171, 179, 181, 197, 222, 256, 277, 292, 308, 332, 356, 372, 384, 396, 405, 420, 433, 447, 478, 497, 511, 530, 542, 590, 611, 641, 651, 726, 735], "ζ = 1/2": [151, 165, 181, 195, 201, 240, 250, 280, 284, 296, 321, 339, 366, 381, 397, 408, 425, 442, 448, 486, 501, 521, 541, 551, 595, 611, 633, 647, 716, 729]}, "(0, 0, ζ)": {"ζ = 0": [0, 0, 0, 232, 253, 253, 295, 298, 298, 325, 325, 353, 354, 374, 386, 386, 430, 445, 446, 446, 511, 511, 521, 561, 562, 579, 664, 664, 720, 732], "ζ = 3/4*": [85, 86, 149, 217, 221, 229, 281, 294, 302, 336, 339, 363, 366, 367, 393, 400, 411, 440, 447, 454, 501, 503, 536, 572, 573, 582, 653, 657, 725, 738], "ζ = 3/2": [139, 139, 184, 184, 204, 225, 276, 304, 304, 339, 345, 345, 383, 384, 398, 400, 400, 445, 454, 454, 483, 484, 547, 584, 592, 592, 641, 641, 729, 743]}}, "density_of_states": {"bin_width_cm-1": 40, "percent_of_modes": [0, 0, 1, 4, 8, 6, 5, 9, 7, 10, 10, 6, 7, 7, 4, 6, 4, 0, 7]}, "mean_frequency_cm-1": 409, "mean_frequency_by_element_cm-1": {"Mg": 342, "Fe": 249, "As": 306, "O": 475}, "debye_temperature_of_the_mean_frequency_K": 785, "widest_gap_cm-1": 52, "branch_groups": [{"branches": 26, "range_cm-1": [0, 617], "kinetic_energy_percent": {"O": 55, "Mg": 23, "Fe": 11, "As": 11}}, {"branches": 2, "range_cm-1": [631, 664], "kinetic_energy_percent": {"O": 93}}, {"branches": 2, "range_cm-1": [716, 743], "kinetic_energy_percent": {"O": 90}}], "zero_point_energy_meV_per_atom": 76.1, "vibrational_free_energy_meV_per_atom": {"50 K": 76, "100 K": 75, "200 K": 70, "298 K": 59, "600 K": -11, "1000 K": -158}, "vibrational_entropy_J_per_K_mol_atoms": {"50 K": 0.3, "100 K": 2.1, "200 K": 8.3, "298 K": 14.5, "600 K": 29.0, "1000 K": 41.1}, "isochoric_heat_capacity_J_per_K_mol_atoms": {"50 K": 1.0, "100 K": 5.0, "200 K": 13.2, "298 K": 18.0, "600 K": 22.8, "1000 K": 24.1}, "isochoric_specific_heat_at_298_K_J_per_g_K": 0.652, "mean_on_site_force_constant_N_per_m": {"Mg": 186, "Fe": 251, "As": 522, "O": 236}, "rms_displacement_along_one_axis_at_298_K_Å": {"Mg": 0.068, "Fe": 0.062, "As": 0.051, "O": 0.067}, "rms_displacement_along_one_axis_at_0_K_Å": {"Mg": 0.048, "Fe": 0.038, "As": 0.031, "O": 0.051}, "rms_displacement_by_axis_at_298_K_Å": {"Mg": {"c": 0.072, "perpendicular to c": 0.066}, "Fe": {"c": 0.064, "perpendicular to c": 0.061}, "As": {"c": 0.052, "perpendicular to c": 0.051}, "O": {"c": 0.07, "perpendicular to c": 0.066}}}, "structure": {"cell": {"a": 5.029, "c": 13.403}, "sites": [["Mg", "3a", 0, 0, 0], ["Mg", "3a", 0, 0, 0.493], ["Fe", "3a", 0, 0, 0.2126], ["As", "3a", 0, 0, 0.7026], ["O", "9b", 0.0042, 0.3775, 0.4366], ["O", "9b", 0.0551, 0.6867, 0.2775]], "relaxed_in": "r²SCAN+U (U = 2.5 eV on Fe)", "starting_structure": "a calculated one from the Alexandria database"}, "ground_state": {"method": "r²SCAN+U", "program": "dft", "energy_above_hull_meV_per_atom": 80, "magnetic_order": "antiferromagnetic"}, "notes_on_the_results": {"notes": ["The zone's boundary is listed only where a wave doubles the cell. The softest mode there has 36% of its kinetic energy on As, 32% on O, 18% on Fe and 15% on Mg, and moves the atoms mostly perpendicular to c. Mg moves furthest.", "The forces are those of its calculated antiferromagnetic order at 0 K."]}, "run_times": {"this_property": ["r²SCAN+U single point, 280 runs (spin-polarised): from 10 s (20 atoms, 96 k-points) to 56 s (40 atoms, 48 k-points) on 16 vCPUs, summing to 2.6 h.", "PBEsol+U single point (20 atoms, 60 k-points, spin-polarised): 32 s on 4 vCPUs (AMD EPYC).", "PBEsol+U single point (20 atoms, 200 k-points, spin-polarised): 20 s on 16 vCPUs (AMD EPYC).", "PBEsol+U relaxation (20 atoms, 60 k-points, spin-polarised, 6 steps): 18 s on 16 vCPUs (AMD EPYC).", "PBEsol+U single point with band energies, 2 runs (20 atoms, 200 k-points, spin-polarised): 32 s (bands at 37 k-points) and 40 s (bands at 133 k-points) on 16 vCPUs (AMD EPYC).", "PBEsol+U DFPT permittivity and Born charges with their ground state (20 atoms, 72 k-points, further k-points of its own for the field's response, spin-polarised): 62 s on 16 vCPUs (AMD EPYC).", "phonopy, phonon spectrum and thermal properties from given force constants (10 atoms): 9 s on 4 vCPUs (AMD EPYC).", "phonopy, phonon density of states from given force constants (10 atoms): 5 s on 4 vCPUs (AMD EPYC).", "phonopy, phonon dispersion from given force constants (10 atoms): 2 s on 4 vCPUs (AMD EPYC).", "Together these used 42 vCPU-hours."]}}